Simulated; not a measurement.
{"material": "amorphous SiO₂/largely crystalline HfO₂ with an oxide layer of 75% Ca and 25% Ti", "family": "dipole layers between amorphous silica and largely crystalline hafnia", "design": {"dopant": "Ti", "codopant": "Ca", "share": 75}, "added_cations_1e14_per_cm2": {"Ca": 5.44, "Ti": 1.81}, "method": "Learned potentials made this structure. NEP89 quenched the two films, and PET-MAD relaxed them, and then, with every mass set to 25 u, melted the middle of the stack at 5000 K, held it at 3200 K for 4.5 ps, cooled it to 1400 K in 9 ps and then to 100 K, and relaxed it. r²SCAN at 500 eV (PAW, Γ point, dipole correction) then relaxed it for up to 12 steps, towards 0.12 eV/Å. Atoms tagged 0 stayed where the potentials put them, and those tagged 2 moved as one body. The undoped stacks' and crystalline oxides' values were calculated beforehand in the DFT code, with the same PAW files. A threshold shift is the vacuum step of a blank, which is the same stack with a layer of HfO₂, less this stack's.", "check_against_measurements": "This method missed its check: for six elements, differences between mean shifts were 0.32 V off, where 0.25 was allowed and predicting no change gives 0.44. That supports a large change's direction, and not its size. The other quantities are unchecked. No measured shift was compared for Ca. Measured with Ti alone, in other stacks: about +0.25 V for 1 nm of its oxide (Maeng et al., Applied Physics Letters 96, 082905, 2010).", "limits": "There is no silicon channel, gate metal or fixed charge, and the layer was put at the interface by hand. The potentials have no explicit long-range electrostatics. PET-MAD's energies favour large dipoles more than r²SCAN's do, so it probably exaggerates differences between layers. The slab's free faces can set its gap. The melt's height is fixed by an assumed volume for each oxide, which the added thickness mostly repeats.", "note": "This is one small glass. Its step scatters from glass to glass by 0.6 to 1.2 V, depending on the layer, so only the mean of many is a prediction. A state's shares are as the DFT code divides it among the atoms, and another division would give other shares.", "zero_of_the_shifts": "The blank only adds HfO₂ to HfO₂, which should shift nothing, yet its vacuum step lies 0.26 ± 0.05 V from that of the stack with no layer, for an unknown cause. So the zero of these shifts is unsure by about that much, and those from the blank were mostly more negative than the measured ones.", "threshold_shift_of_all_cells_V": {"mean": -0.563, "standard_error": 0.072, "cells": 128, "mean_from_the_stack_with_no_layer": -0.298}, "r2SCAN": {"vacuum_step_hafnia_less_silica_eV": -0.226, "slab_gap_eV": 3.539, "highest_filled_state_shares": {"O": 0.95, "Si": 0.0, "Hf": 0.04, "Ca": 0.0, "Ti": 0.0}, "lowest_empty_state_shares": {"O": 0.21, "Si": 0.0, "Hf": 0.05, "Ca": 0.0, "Ti": 0.73}, "threshold_shift_V": -1.777, "largest_force_left_eV_per_angstrom": 0.051, "dopants": {"Ca": {"effective_coordination_number": 5.33, "oxygen_bond_angstrom": 2.345, "share_of_its_oxygens_on_Si": 0.44, "share_of_its_oxygens_on_Hf": 0.64}, "Ti": {"effective_coordination_number": 4.84, "oxygen_bond_angstrom": 1.889, "share_of_its_oxygens_on_Si": 0.1, "share_of_its_oxygens_on_Hf": 0.8}}, "Si_O_Si_bridges": 43, "oxygens_on_one_Si": 10, "O_O_bonds": 0}, "structure_from_the_learned_potentials": {"cell_angstrom": [10.5, 10.5, 29.0], "elements": "O O Si O Si Si Si O O O O Si O O O O O O O Si O Si O Si O Si Si O O Si O Si O O O O O Si O O Si O Si Si O O Si O O O O Si Si O O O Si O Si O O O O O O O O Si O Si Si O Hf O O Hf O Hf O O Hf O Hf O O O O O Hf Hf O O Hf O O O O Hf O O Hf O O O O O O O Hf Hf O O O O Hf O Hf O Hf Hf O O Hf Hf Hf O O Hf O O Hf O Hf O O O O Hf O Hf O O O O Ca O Ca O O O O O O O Ti Ca O Ca Ca O Ca Ti", "tags": "011100011011011010010101011011011011110001000101111110110001100010011101221111111222212112211211212112111122122121222221122211212222211122112121111111111111111111", "positions_angstrom": [[1.367, 3.552, 9.078], [0.044, 5.564, 10.507], [6.89, 4.862, 9.688], [4.469, 5.075, 12.585], [2.68, 0.043, 7.282], [1.785, 3.06, 7.581], [7.221, 2.867, 5.966], [4.774, 1.598, 14.522], [9.034, 10.03, 10.939], [1.906, 1.447, 7.514], [6.532, 9.118, 11.361], [4.998, 9.025, 11.842], [5.672, 4.278, 8.67], [0.384, 1.664, 13.875], [4.983, 7.631, 12.718], [3.459, 10.0, 8.628], [2.611, 4.386, 14.074], [0.466, 3.497, 6.656], [2.461, 7.602, 8.608], [1.281, 4.982, 14.875], [6.526, 1.433, 5.565], [3.337, 9.726, 16.57], [8.234, 2.994, 7.318], [7.839, 9.114, 10.429], [9.153, 5.465, 6.588], [5.683, 6.124, 12.437], [7.654, 2.841, 11.983], [6.089, 9.77, 6.799], [4.545, 10.458, 12.452], [4.853, 1.526, 12.944], [8.081, 5.749, 8.907], [0.082, 9.562, 10.905], [0.327, 2.967, 11.383], [5.876, 3.805, 6.179], [1.202, 4.422, 16.381], [8.58, 7.63, 10.458], [6.311, 5.852, 10.942], [0.975, 4.175, 10.535], [10.291, 7.312, 7.902], [7.688, 7.738, 7.377], [4.943, 3.433, 7.49], [8.806, 1.712, 12.153], [8.811, 6.591, 7.709], [9.366, 3.856, 6.436], [3.839, 0.305, 6.135], [3.869, 8.597, 10.75], [5.399, 0.698, 6.531], [2.305, 4.576, 11.368], [9.21, 6.293, 12.64], [6.428, 6.018, 13.861], [4.766, 0.017, 16.768], [9.814, 6.848, 11.263], [9.114, 5.059, 13.68], [5.242, 8.067, 8.589], [7.528, 3.599, 10.525], [2.977, 6.407, 18.243], [3.756, 8.474, 9.16], [8.5, 3.417, 5.047], [6.584, 8.789, 7.966], [3.648, 2.508, 12.375], [0.33, 8.097, 11.612], [1.533, 9.385, 6.986], [3.312, 3.668, 7.279], [7.314, 9.8, 9.015], [6.244, 2.106, 12.311], [0.505, 9.265, 9.379], [5.182, 1.82, 7.722], [10.436, 1.71, 12.343], [8.073, 3.969, 13.081], [3.22, 4.056, 12.593], [1.046, 8.33, 8.165], [0.728, 0.314, 11.733], [8.41, 9.657, 22.419], [4.912, 0.592, 23.946], [6.624, 4.292, 18.284], [1.4, 0.11, 18.582], [3.293, 1.031, 18.602], [4.684, 5.24, 18.404], [8.447, 9.322, 20.289], [5.053, 1.579, 20.182], [8.455, 5.368, 18.578], [10.157, 5.525, 22.137], [1.406, 4.406, 22.423], [3.16, 0.269, 22.134], [3.158, 5.516, 22.128], [6.414, 9.362, 18.36], [10.16, 0.274, 22.126], [8.403, 1.22, 16.014], [1.356, 5.194, 18.481], [6.66, 6.992, 23.519], [1.408, 0.591, 23.947], [6.33, 1.507, 18.045], [6.242, 1.379, 15.915], [1.405, 3.033, 23.897], [8.332, 8.994, 16.43], [6.601, 3.3, 15.64], [4.905, 3.034, 23.901], [6.749, 5.21, 15.718], [3.158, 2.99, 21.941], [5.071, 6.879, 19.585], [6.689, 2.811, 19.777], [8.407, 5.844, 23.953], [1.369, 6.791, 20.046], [1.368, 4.096, 20.202], [10.218, 6.474, 18.156], [1.374, 1.559, 20.112], [10.158, 8.247, 21.94], [6.659, 8.246, 21.936], [6.697, 8.159, 19.896], [10.16, 6.995, 23.525], [4.909, 5.843, 23.942], [4.829, 9.4, 20.286], [10.16, 2.998, 21.939], [8.356, 4.178, 20.306], [3.16, 6.989, 23.516], [3.159, 8.242, 21.932], [10.16, 1.741, 23.521], [6.661, 0.273, 22.129], [6.66, 1.739, 23.524], [3.173, 2.625, 19.89], [8.353, 1.674, 19.866], [8.41, 0.591, 23.947], [1.409, 9.656, 22.418], [3.159, 1.739, 23.525], [10.184, 7.962, 19.782], [4.866, 4.132, 20.248], [8.408, 8.286, 23.892], [3.103, 7.869, 19.761], [4.908, 8.284, 23.89], [8.411, 3.033, 23.895], [4.908, 4.401, 22.422], [6.66, 5.52, 22.131], [8.409, 4.408, 22.424], [1.959, 0.073, 16.406], [9.95, 3.95, 18.255], [8.31, 6.872, 19.872], [1.411, 8.285, 23.891], [4.91, 9.655, 22.418], [3.157, 3.874, 18.297], [10.113, 2.627, 19.802], [1.411, 5.844, 23.948], [1.508, 9.334, 20.256], [6.654, 2.994, 21.944], [10.447, 9.158, 18.225], [3.644, 6.654, 14.7], [8.736, 5.569, 15.155], [1.505, 10.198, 14.144], [3.128, 9.062, 18.087], [1.387, 6.578, 14.896], [7.446, 6.467, 17.189], [4.957, 5.865, 16.399], [6.733, 10.182, 14.726], [10.047, 9.321, 14.449], [0.068, 4.376, 13.942], [5.01, 0.26, 18.826], [10.319, 2.531, 16.135], [10.423, 1.376, 18.09], [8.485, 0.056, 18.26], [10.034, 7.561, 16.084], [3.59, 8.727, 15.348], [6.159, 8.46, 16.308], [8.543, 10.115, 15.088]]}, "structure_after_r2SCAN": {"cell_angstrom": [10.5, 10.5, 29.0], "elements": "O O Si O Si Si Si O O O O Si O O O O O O O Si O Si O Si O Si Si O O Si O Si O O O O O Si O O Si O Si Si O O Si O O O O Si Si O O O Si O Si O O O O O O O O Si O Si Si O Hf O O Hf O Hf O O Hf O Hf O O O O O Hf Hf O O Hf O O O O Hf O O Hf O O O O O O O Hf Hf O O O O Hf O Hf O Hf Hf O O Hf Hf Hf O O Hf O O Hf O Hf O O O O Hf O Hf O O O O Ca O Ca O O O O O O O Ti Ca O Ca Ca O Ca Ti", "tags": "011100011011011010010101011011011011110001000101111110110001100010011101221111111222212112211211212112111122122121222221122211212222211122112121111111111111111111", "positions_angstrom": [[1.367, 3.552, 9.078], [0.106, 5.577, 10.525], [6.909, 4.841, 9.665], [4.601, 4.978, 12.624], [2.68, 0.043, 7.282], [1.785, 3.06, 7.581], [7.221, 2.867, 5.966], [4.739, 1.565, 14.32], [9.031, 10.008, 10.982], [1.906, 1.447, 7.514], [6.549, 8.998, 11.318], [5.017, 8.949, 11.812], [5.672, 4.278, 8.67], [0.518, 1.618, 13.788], [4.986, 7.549, 12.666], [3.459, 10.0, 8.628], [2.579, 4.215, 13.831], [0.466, 3.497, 6.656], [2.461, 7.602, 8.608], [1.254, 4.81, 14.617], [6.526, 1.433, 5.565], [3.34, 9.551, 16.237], [8.234, 2.994, 7.318], [7.865, 9.086, 10.414], [9.153, 5.465, 6.588], [5.768, 6.085, 12.428], [7.7, 2.811, 11.868], [6.089, 9.77, 6.799], [4.56, 10.416, 12.304], [4.896, 1.478, 12.752], [8.081, 5.749, 8.907], [0.086, 9.56, 10.9], [0.531, 2.995, 11.383], [5.876, 3.805, 6.179], [1.211, 4.232, 16.103], [8.656, 7.628, 10.399], [6.354, 5.813, 10.916], [1.076, 4.228, 10.52], [10.291, 7.312, 7.902], [7.688, 7.738, 7.377], [4.943, 3.433, 7.49], [8.933, 1.782, 12.06], [8.811, 6.591, 7.709], [9.366, 3.856, 6.436], [3.839, 0.305, 6.135], [3.855, 8.54, 10.741], [5.399, 0.698, 6.531], [2.487, 4.656, 11.193], [9.202, 6.332, 12.627], [6.556, 6.066, 13.828], [4.801, -0.237, 16.414], [9.86, 6.86, 11.263], [9.068, 5.03, 13.588], [5.242, 8.067, 8.589], [7.567, 3.539, 10.401], [2.987, 6.177, 17.885], [3.756, 8.474, 9.16], [8.5, 3.417, 5.047], [6.584, 8.789, 7.966], [3.76, 2.478, 12.085], [0.387, 8.1, 11.595], [1.533, 9.385, 6.986], [3.312, 3.668, 7.279], [7.314, 9.8, 9.015], [6.339, 1.984, 12.167], [0.505, 9.265, 9.379], [5.182, 1.82, 7.722], [10.553, 1.738, 12.277], [8.002, 4.015, 12.91], [3.33, 4.001, 12.414], [1.046, 8.33, 8.165], [0.783, 0.341, 11.612], [8.418, 9.382, 22.05], [4.92, 0.317, 23.578], [6.654, 4.061, 17.857], [1.408, -0.118, 18.246], [3.323, 0.769, 18.269], [4.673, 5.01, 18.1], [8.46, 9.056, 19.894], [5.091, 1.312, 19.839], [8.475, 5.169, 18.288], [10.166, 5.25, 21.769], [1.414, 4.131, 22.054], [3.168, -0.006, 21.766], [3.166, 5.241, 21.76], [6.436, 9.126, 18.004], [10.168, -0.001, 21.758], [8.427, 0.992, 15.715], [1.361, 4.965, 18.169], [6.668, 6.717, 23.151], [1.416, 0.316, 23.579], [6.35, 1.285, 17.693], [6.28, 1.21, 15.605], [1.413, 2.758, 23.528], [8.34, 8.771, 16.014], [6.738, 3.098, 15.289], [4.913, 2.759, 23.532], [6.752, 4.995, 15.62], [3.166, 2.715, 21.572], [5.046, 6.624, 19.3], [6.708, 2.559, 19.406], [8.415, 5.57, 23.585], [1.384, 6.538, 19.691], [1.371, 3.835, 19.859], [10.204, 6.262, 17.83], [1.394, 1.306, 19.77], [10.166, 7.972, 21.572], [6.667, 7.971, 21.568], [6.728, 7.86, 19.5], [10.168, 6.72, 23.157], [4.917, 5.568, 23.574], [4.836, 9.14, 19.908], [10.168, 2.723, 21.571], [8.344, 3.922, 19.935], [3.168, 6.714, 23.147], [3.167, 7.967, 21.563], [10.169, 1.466, 23.152], [6.669, -0.002, 21.761], [6.668, 1.464, 23.156], [3.193, 2.359, 19.537], [8.358, 1.423, 19.52], [8.418, 0.316, 23.578], [1.417, 9.381, 22.05], [3.168, 1.464, 23.156], [10.202, 7.726, 19.438], [4.904, 3.859, 19.873], [8.417, 8.011, 23.524], [3.118, 7.63, 19.409], [4.916, 8.009, 23.522], [8.419, 2.758, 23.526], [4.917, 4.126, 22.053], [6.668, 5.246, 21.762], [8.418, 4.133, 22.056], [1.978, -0.068, 16.121], [9.959, 3.728, 17.932], [8.363, 6.594, 19.642], [1.419, 8.01, 23.523], [4.918, 9.38, 22.05], [3.156, 3.639, 17.975], [10.122, 2.378, 19.46], [1.419, 5.569, 23.58], [1.513, 9.078, 19.888], [6.662, 2.719, 21.575], [10.472, 8.917, 17.842], [3.584, 6.486, 14.521], [8.757, 5.41, 15.12], [1.619, 10.109, 13.887], [3.125, 8.806, 17.702], [1.355, 6.406, 14.632], [7.269, 6.384, 17.118], [4.901, 5.561, 16.088], [6.736, 10.063, 14.341], [10.123, 9.27, 14.12], [0.003, 4.28, 13.7], [5.045, -0.002, 18.491], [10.284, 2.374, 15.906], [10.419, 1.137, 17.773], [8.496, -0.187, 17.912], [10.185, 7.525, 15.853], [3.463, 8.624, 14.939], [6.209, 8.258, 15.917], [8.558, 9.951, 14.72]]}, "run_times": ["melt and quench of 2 cells with the learned potential PET-MAD, 64 runs (162 atoms): 3,599 to 6,695 s each on 4 vCPUs (AMD EPYC, Intel Xeon).", "r²SCAN relaxation, 128 runs (162 atoms): 122 to 796 s each on 16 vCPUs (AMD EPYC, Intel Xeon).", "HSE06 single point, 4 runs (162 atoms): 448 to 781 s each on 16 vCPUs (AMD EPYC, Intel Xeon)."]}